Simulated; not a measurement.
{"formula": "SnSbO2Br", "space_group": "Cmcm", "property": "relaxed structure and formation energy", "method": {"name": "r²SCAN", "program": "our DFT code", "known_error": "On oxides and halides in our tests, it missed measured formation enthalpies by 0.07 eV per atom and volumes by 1% on average. Its competing phases and elements may have used any of our builds. Put on one zero, their energies agreed within 0.13 meV per atom in nine of ten, but about one magnetic run in fifty ended in another state."}, "notes": ["A learned potential took the relaxation's first steps, and DFT finished it. No distortion of lower symmetry was looked for, except any that an order of spins or orbitals brings, so the crystal may be unstable against one.", "The values with spin–orbit coupling rest on a further run, with no atom moved. All the others leave it out. In our tests on six compounds, our DFT code and VASP differed by 0.01 eV per atom on average in the coupling's effect on the formation energy.", "The hull is built from a list of measured and predicted phases of these elements, in the same method. Most of those were relaxed by a learned potential and then loosely by DFT, which in a few left the potential's cell as it was.", "Our list of phases has no other structure of this formula, so none was compared.", "The gap in r²SCAN is typically 20 to 30% too narrow, by our tests."], "values": {"formation_energy_eV_per_atom": -1.223, "energy_above_hull_meV_per_atom": 81, "cohesive_energy_eV_per_atom": 3.79, "band_gap_eV": 1.8, "gap_is_direct": false, "least_direct_gap_eV": 2.19, "density_g_per_cm3": 6.07, "volume_Å3_per_atom": 19.29, "magnetic_order": "none", "formation_energy_with_spin_orbit_eV_per_atom": -1.208, "band_gap_with_spin_orbit_eV": 1.76, "least_direct_gap_with_spin_orbit_eV": 2.17, "dimensions_of_bonding": 3, "is_polar": false, "nearest_neighbours_Å": {"Sb–O": 2.14, "Sn–O": 2.41, "Sn–Br": 3.27}, "neighbours": {"Sn": "4 O at 2.41 Å and 4 Br (2 at 3.27 and 2 at 3.39 Å) [SnO₄Br₄ square antiprism]", "Sb": "4 O at 2.14 Å, 2 Sb at 3.41 Å and 4 Br (2 at 3.47 and 2 at 3.53 Å)", "O": "2 Sb at 2.14 Å (106° apart) and 2 Sn at 2.41 Å", "Br": "4 Sn (2 at 3.27 and 2 at 3.39 Å) and 4 Sb (2 at 3.47 and 2 at 3.53 Å)"}, "shortest_distances_of_other_pairs_Å": {"Sn–Sb": 3.63, "Sn–Sn": 3.79}, "lowest_mixture_of_other_formulas": [{"formula": "SnO2", "space_group": "P4_2/mnm", "share_of_atoms": 0.6, "formation_energy_eV_per_atom": -1.869, "structure_is_from": "the Materials Project"}, {"formula": "SbBr3", "space_group": "Pnma", "share_of_atoms": 0.267, "formation_energy_eV_per_atom": -0.686, "structure_is_from": "the Materials Project"}, {"formula": "Sb", "share_of_atoms": 0.133}], "energy_above_that_mixture_meV_per_atom": 81}, "structure": {"cell": {"a": 5.561, "b": 12.684, "c": 5.471}, "sites": [["Sn", "4c", 0, 0.1035, 0.25], ["Sb", "4c", 0, 0.4195, 0.25], ["O", "8e", 0.2678, 0, 0], ["Br", "4c", 0, 0.7558, 0.25]], "relaxed_in": "r²SCAN", "before_relaxation": {"source": "a calculated one from the Alexandria database", "space_group": "Cmcm", "cell": {"a": 5.622, "b": 12.79, "c": 5.523}, "sites": [["Sn", "4c", 0, 0.1051, 0.25], ["Sb", "4c", 0, 0.4196, 0.25], ["O", "8e", 0.2679, 0, 0], ["Br", "4c", 0, 0.756, 0.25]]}}, "notes_on_the_results": {"notes": ["Through its 4 O and 4 Br, Sn shares faces with 5 Sb, edges with 6 Sn and 2 Sb, and corners with 4 Sn and 4 Sb. Through its 4 O and 4 Br, Sb shares faces with 5 Sn, edges with 2 Sn and 6 Sb, and corners with 4 Sn and 4 Sb.", "The formation energy is relative to grey Sn, rhombohedral Sb, O₂ molecules and solid Br₂.", "No moments survive from a start with parallel spins.", "The band gap is indirect, from a point near k = (0.59, 0, 0.44) to Γ. The least direct gap lies at Γ. Here k is in the reciprocal axes of the conventional cell."]}, "run_times": {"relaxation_and_ground_state": ["The learned potential PET-MAD, first guess at the structure, which DFT may not use (10 atoms): 11 s on 4 vCPUs (AMD EPYC).", "Our DFT code, r²SCAN single point, 2 runs (10 atoms): 7 s (36 k-points) and 16 s (48 k-points, spin-polarised) on 4 vCPUs (Intel Xeon).", "Our DFT code, r²SCAN relaxation (10 atoms, 48 k-points, 7 steps): 22 s on 4 vCPUs (Intel Xeon).", "Our DFT code, r²SCAN relaxation (10 atoms, 200 k-points, 2 steps): 5 s on 16 vCPUs (Intel Xeon).", "Our DFT code, r²SCAN single point with band energies, 3 runs (10 atoms, 48 k-points): from 6 s (bands at 29 k-points) to 19 s (bands at 59 k-points) on 4 vCPUs (Intel Xeon), summing to 36 s.", "Our DFT code, r²SCAN+SOC single point with band energies (10 atoms, 36 k-points, bands at 11 k-points): 9 s on 16 vCPUs (Intel Xeon).", "Together these used 9.9 vCPU-minutes."]}}